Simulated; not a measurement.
{"formula": "Ni2GeSi", "space_group": "P2_1/m", "property": "dilute substitutional solute", "of": {"solute": "Sn"}, "method": {"name": "r²SCAN supercell, relaxed in a fixed cell and corrected for its strain", "program": "dft", "known_error": "In pure non-magnetic metals, plain r²SCAN missed 22 measured heats of solution by 0.13 eV on average and up to 0.5, 32 changes of volume by 0.6 Å³ and up to 3.8, with transition metals' the worst, and 18 bindings with a vacancy by 0.07 eV and up to 0.2, and all three heats at saturation were 0.3 to 0.7 eV too high; no compound was checked."}, "notes": ["One atom of Sn took the place of one of Ge or Si or Ni in a supercell of 64 atoms that repeats every 10.3 Å, and the atoms were relaxed in the fixed cell. Each of four unlike sites was calculated.", "No site between the atoms was calculated. Each relaxation kept its starting symmetry, so a lower form with less would have been missed. Zero-point motion and the entropy of vibrations are left out.", "An element's sites are numbered in the order in which the structure lists them."], "structure": {"cell": {"a": 5.214, "b": 3.381, "c": 5.72, "beta": 90.08}, "sites": [["Ni", "2e", 0.001, 0.25, 0.2977], ["Ni", "2e", 0.5109, 0.25, 0.1806], ["Ge", "2e", 0.6874, 0.25, 0.588], ["Si", "2e", 0.1834, 0.25, 0.9211]], "relaxed_in": "r²SCAN", "starting_structure": "an ordered model of a disordered alloy, made by putting other elements into a structure from the Materials Project or the Crystallography Open Database and relaxing it with the learned potential PET-OMat"}, "values": {"replaces": "Ge", "heat_of_solution_from_its_element_eV": 0.6, "chemical_potential_of_the_replaced_atom_for_that_heat_from_its_element_eV": 0.0, "heat_of_solution_at_saturation_eV": 0.6, "change_of_volume_Å3_per_solute_atom": 6.6}, "ground_state": {"method": "r²SCAN", "program": "dft", "energy_above_hull_meV_per_atom": 33, "magnetic_order": "none"}, "notes_on_the_results": {"notes": ["Its heat of solution on Ge is 0.60 eV, counted from grey Sn (space group Fd-3m). That is for the growth of the host that favours the solute most, with a chemical potential, counted from the element at 0 K, of 0.00 eV for Ge, in equilibrium with solid Ni₂Si from the Materials Project. It would be 0.64 eV on Si, 3.15 eV on Ni2 and 3.32 eV on Ni1, in the growth that favours each. So those differences aren't site preferences. In a growth in which the host is poorest in Ge, the Sn prefers the site of Ge to that of Si by 0.25 eV. In a growth in which the host is poorest in Si, the Sn prefers the site of Ge to that of Si by 0.04 eV. In a growth in which the host is poorest in Ni, the Sn prefers the site of Ge to that of Si by 0.25 eV. None of the compounds of Sn that were calculated would form first in that growth, so the heat at saturation is the same. The higher that is, the less dissolves. The host lies 33 meV per atom above its competing phases, which set the chemical potentials. Its own atoms' are on average that much higher, and one element's may be several times that, which would shift the heats. r²SCAN puts grey tin about 0.1 eV too low beside the metal, which raises a heat that is counted from it.", "Relaxing moves the nearest atoms: 6 Ni by 0.10 Å outwards on average; 2 Ge by 0.04 Å outwards on average. By the cell's stress and the host's bulk modulus, each atom of Sn would swell the crystal by 6.6 Å³, or 52% of a mean atom's volume. For the fixed cell's strain, 0.02 eV has been taken off its energy there. No moment was put on the solute."]}, "run_times": {"this_property": ["Choice of a supercell: 3 s on 16 vCPUs (Intel Xeon).", "r²SCAN single point, 11 runs: from 11 s (8 atoms, 1,440 k-points) to 4.9 min (64 atoms, 180 k-points) on 16 vCPUs (AMD EPYC), summing to 25 min.", "r²SCAN relaxation in a fixed cell, 8 runs (64 atoms, 3×3×3 k-mesh): from 76 s (4 steps) to 1.8 min (6 steps) on 16 vCPUs (AMD EPYC), summing to 12 min.", "Together these used 9.9 vCPU-hours.", "Its runs, timed or not, include those on the perfect crystal, but not any shared ones behind its elements' energies and its competing phases."]}}